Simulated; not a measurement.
{"formula": "Na3Mn2TaSe6", "space_group": "C2/m", "property": "electric field gradients and quadrupole couplings", "method": {"name": "r²SCAN", "program": "dft", "known_error": "In our tests on 74 crystals, none a known magnet or with a U, 83 quadrupole couplings lay typically 10% from the measured ones, but small ones can be far off, and in four salts with nearly degenerate d orbitals Fe's Mössbauer splittings were mostly 1.6 to 3 times too large."}, "notes": ["The gradients are for atoms at rest. Vzz is the tensor's principal value of largest size. A coupling is the size of eQVzz/h, for the isotope's tabulated quadrupole moment Q (Stone, IAEA, INDC(NDS)-0833, 2021). A site's number counts its element's sites in the structure's order.", "Spin–orbit coupling is left out, which can move the gradients at and beside Ta. In our tests it moved some heavy elements' by next to nothing, and Bi's in Bi₂Se₃ by over half.", "The gradients are those of the magnetic state, whose order, uneven filling of the orbitals or slight distortion can give a site a gradient or an asymmetry that the structure's symmetry forbids. Where it makes a site's atoms differ, the largest is given. An NQR line leaves out the hyperfine field of that order, which would split it.", "The remaining notes are on the crystal's structure and ground state.", "r²SCAN can choose the wrong magnetic order, or give one to a crystal that really has none."], "caution": "The crystal's structure or ground state is in some doubt; see the notes after the results.", "values": {"sites": {"Na1": {"Vzz_1e21_V_per_m2": 0.5, "asymmetry": 0.6, "Vzz_axis": "at 86° to its shortest bond (to Se)", "isotope": "23Na", "quadrupole_coupling_size_MHz": 1.26, "highest_NQR_line_MHz": 0.668}, "Na2": {"Vzz_1e21_V_per_m2": -0.33, "asymmetry": 0.36, "Vzz_axis": "at 21° to its shortest bond (to Se)", "isotope": "23Na", "quadrupole_coupling_size_MHz": 0.825, "highest_NQR_line_MHz": 0.421}, "Mn": {"Vzz_1e21_V_per_m2": 0.146, "asymmetry": 0.07, "isotope": "55Mn", "quadrupole_coupling_size_MHz": 1.17, "highest_NQR_line_MHz": 0.35}, "Ta": {"Vzz_1e21_V_per_m2": -1.33, "asymmetry": 0.36, "isotope": "181Ta", "quadrupole_coupling_size_MHz": 102, "highest_NQR_line_MHz": 21.6}, "Se1": {"Vzz_1e21_V_per_m2": 3.17, "asymmetry": 0.28}, "Se2": {"Vzz_1e21_V_per_m2": 3.46, "asymmetry": 0.16}}}, "structure": {"cell": {"a": 6.722, "b": 11.648, "c": 7.179, "beta": 108.24}, "sites": [["Na", "2a", 0, 0, 0], ["Na", "4g", 0, 0.3302, 0], ["Mn", "4h", 0, 0.1661, 0.5], ["Ta", "2d", 0, 0.5, 0.5], ["Se", "4i", 0.2517, 0, 0.7145], ["Se", "8j", 0.2319, 0.3396, 0.7148]], "relaxed_in": "r²SCAN", "starting_structure": "a calculated one from the Alexandria database"}, "ground_state": {"method": "r²SCAN", "program": "dft", "energy_above_hull_meV_per_atom": 22, "magnetic_order": "antiferromagnetic"}, "notes_on_the_results": {"notes": ["The remaining notes are on the crystal's structure and ground state.", "Without a U, the gap in r²SCAN of a compound with moments on an open d shell can be several times too narrow."]}, "run_times": {"this_property": ["r²SCAN single point with electric field gradients (12 atoms, 160 k-points, spin-polarised): 46 s on 16 vCPUs (Intel Xeon)."]}}